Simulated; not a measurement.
{"formula": "CaZrO3", "space_group": "Pm-3m", "property": "formation and cohesive energy", "units": {"formation energy": "eV per atom", "cohesive energy": "eV per atom"}, "notes": ["These energies are for 0 K, without zero-point motion, and without spin–orbit coupling unless their method names it.", "The starting structure is a calculated one from the Materials Project, with 5 atoms in the primitive cell.", "A method without structure_from relaxed the crystal itself. Its time sums all of its runs on this crystal, with any search of magnetic orders. A method with structure_from starts from that ground state, whose runs its time leaves out, and so does one with relaxed_again_from, which then relaxes the crystal by its own method. Runs on elements and free atoms, which many crystals share, are mostly left out too. Machines differ, so like runs' times can differ severalfold. K-points are counted before symmetry."], "calculated": {"learned potentials": [{"method": "MACE-MPA-0 (a learned potential that was trained on PBE), at its own relaxed structure and not DFT's", "program": "UPET 0.3.1; MACE 0.3.16; ASE 3.30", "values": {"formation energy": -3.011}, "vCPU_hours": 0.86, "longest_run": "The learned potentials MACE-MPA-0, PET-MAD, PET-OMat and PET-OMATPES, relaxation in each (112 atoms): 1.9 min on 4 vCPUs (AMD EPYC)", "time_is_shared_with": ["PET-MAD", "PET-OMATPES", "PET-OMat"]}, {"method": "PET-MAD (a learned potential that was trained on r²SCAN), at its own relaxed structure and not DFT's", "program": "UPET 0.3.1; MACE 0.3.16; ASE 3.30", "values": {"formation energy": -3.401}, "vCPU_hours": 0.86, "longest_run": "The learned potentials MACE-MPA-0, PET-MAD, PET-OMat and PET-OMATPES, relaxation in each (112 atoms): 1.9 min on 4 vCPUs (AMD EPYC)", "time_is_shared_with": ["PET-OMATPES", "PET-OMat", "MACE-MPA-0"]}, {"method": "PET-OMat (a learned potential that was trained on PBE), at its own relaxed structure and not DFT's", "program": "UPET 0.3.1; MACE 0.3.16; ASE 3.30", "values": {"formation energy": -3.134}, "vCPU_hours": 0.86, "longest_run": "The learned potentials MACE-MPA-0, PET-MAD, PET-OMat and PET-OMATPES, relaxation in each (112 atoms): 1.9 min on 4 vCPUs (AMD EPYC)", "time_is_shared_with": ["PET-MAD", "PET-OMATPES", "MACE-MPA-0"]}, {"method": "PET-OMATPES (a learned potential that was trained on r²SCAN), at its own relaxed structure and not DFT's", "program": "UPET 0.3.1; MACE 0.3.16; ASE 3.30", "values": {"formation energy": -3.399}, "vCPU_hours": 0.86, "longest_run": "The learned potentials MACE-MPA-0, PET-MAD, PET-OMat and PET-OMATPES, relaxation in each (112 atoms): 1.9 min on 4 vCPUs (AMD EPYC)", "time_is_shared_with": ["PET-MAD", "PET-OMat", "MACE-MPA-0"]}], "the local density approximation": [{"method": "LDA", "program": "our DFT code", "notes": ["Its PAW files were made for PBE, and in tests two programs' LDA formation energies typically differed by 0.01 eV per atom, and by 0.02 in oxides."], "values": {"formation energy": -3.441}, "vCPU_hours": 0.058, "longest_run": "Our DFT code, LDA relaxation (5 atoms, 128 k-points, 5 steps): 10 s on 4 vCPUs (Intel Xeon)"}], "GGAs": [{"method": "BLYP", "program": "our DFT code", "values": {"formation energy": -3.285}, "vCPU_hours": 0.062, "longest_run": "Our DFT code, BLYP relaxation (5 atoms, 128 k-points, 5 steps): 11 s on 4 vCPUs (Intel Xeon)"}, {"method": "PBE", "program": "VASP 6.6.1", "values": {"formation energy": -3.118}}, {"method": "PBE", "program": "our DFT code", "values": {"formation energy": -3.114}, "vCPU_hours": 0.069, "longest_run": "Our DFT code, PBE single point with band energies (5 atoms, 128 k-points, bands at 49 k-points): 12 s on 4 vCPUs (Intel Xeon)"}, {"method": "PBEsol", "program": "our DFT code", "values": {"formation energy": -3.185}, "vCPU_hours": 0.068, "longest_run": "Our DFT code, PBEsol relaxation (5 atoms, 128 k-points, 4 steps): 10 s on 4 vCPUs (Intel Xeon)"}, {"method": "PBEsol", "program": "VASP 6.6.1", "values": {"formation energy": -3.193}}, {"method": "revPBE", "program": "our DFT code", "values": {"formation energy": -2.968}, "vCPU_hours": 0.06, "longest_run": "Our DFT code, revPBE relaxation (5 atoms, 128 k-points, 5 steps): 10 s on 4 vCPUs (Intel Xeon)"}, {"method": "RPBE", "program": "our DFT code", "values": {"formation energy": -2.956}, "vCPU_hours": 0.06, "longest_run": "Our DFT code, RPBE relaxation (5 atoms, 128 k-points, 5 steps): 9 s on 4 vCPUs (Intel Xeon)"}], "GGAs with dispersion forces": [{"method": "BEEF-vdW", "program": "VASP 6.6.1", "values": {"formation energy": -3.175}}, {"method": "optB86b-vdW", "program": "VASP 6.6.1", "values": {"formation energy": -3.323}}, {"method": "optB88-vdW", "program": "VASP 6.6.1", "values": {"formation energy": -3.424}}, {"method": "PBE+D3", "program": "our DFT code", "values": {"formation energy": -3.188}, "vCPU_hours": 0.06, "longest_run": "Our DFT code, PBE+D3 relaxation (5 atoms, 128 k-points, 4 steps): 8 s on 4 vCPUs (Intel Xeon)"}, {"method": "rev-vdW-DF2", "program": "VASP 6.6.1", "values": {"formation energy": -3.31}}, {"method": "revPBE+D3", "program": "our DFT code", "values": {"formation energy": -3.117}, "vCPU_hours": 0.063, "longest_run": "Our DFT code, revPBE+D3 relaxation (5 atoms, 128 k-points, 4 steps): 10 s on 4 vCPUs (Intel Xeon)"}, {"method": "rVV10", "program": "VASP 6.6.1", "values": {"formation energy": -3.334}}, {"method": "vdW-DF-cx", "program": "VASP 6.6.1", "values": {"formation energy": -3.262}}, {"method": "vdW-DF2", "program": "VASP 6.6.1", "values": {"formation energy": -3.496}}, {"method": "vdW-DF3-opt2", "program": "VASP 6.6.1", "values": {"formation energy": -3.343}}, {"method": "BEEF-vdW, with its ensemble's spread", "program": "VASP 6.6.1", "relaxed_again_from": "r²SCAN", "uncertainty_of_the_calculation": {"formation energy": 0.3}, "values": {"formation energy": -3.175}}], "meta-GGAs": [{"method": "LAK", "program": "VASP 6.6.1", "values": {"formation energy": -3.395}}, {"method": "MS2", "program": "VASP 6.6.1", "values": {"formation energy": -3.216}}, {"method": "revTPSS", "program": "VASP 6.6.1", "notes": ["In our tests this functional took one or more elements, which it isn't run on, to energies that seem too low by over 0.1 eV per atom. A compound could do the same."], "values": {"formation energy": -3.156}}, {"method": "r²SCAN", "program": "our DFT code", "values": {"formation energy": -3.396, "cohesive energy": 6.66}, "vCPU_hours": 0.06, "longest_run": "Our DFT code, r²SCAN relaxation (5 atoms, 128 k-points, 4 steps): 10 s on 4 vCPUs (Intel Xeon)", "notes_on_the_results": {"notes": ["Its formation energy is from fcc Ca (space group Fm-3m), ω-Zr (space group P6/mmm, lower in r²SCAN than its usual form) and O₂ molecules."]}}, {"method": "r²SCAN", "program": "VASP 6.6.1", "values": {"formation energy": -3.406, "cohesive energy": 6.64}, "notes_on_the_results": {"notes": ["Its formation energy is from fcc Ca (space group Fm-3m), ω-Zr (space group P6/mmm, lower in r²SCAN than its usual form) and O₂ molecules."]}}, {"method": "r²SCAN", "program": "ABINIT 10.8.3", "notes": ["With this program's PAW files, the formation energies of some oxides, nitrides and fluorides lay 0.04 to 0.07 eV per atom from another program's in tests."], "values": {"formation energy": -3.402}, "notes_on_the_results": {"notes": ["Its formation energy is from fcc Ca (space group Fm-3m), ω-Zr (space group P6/mmm, lower in r²SCAN than its usual form) and O₂ molecules."]}}, {"method": "r²SCAN+D3", "program": "our DFT code", "values": {"formation energy": -3.434}, "vCPU_hours": 0.067, "longest_run": "Our DFT code, r²SCAN+D3 relaxation (5 atoms, 128 k-points, 4 steps): 11 s on 4 vCPUs (Intel Xeon)"}, {"method": "r²SCAN+D4", "program": "our DFT code", "values": {"formation energy": -3.436}, "vCPU_hours": 0.072, "longest_run": "Our DFT code, r²SCAN+D4 relaxation (5 atoms, 128 k-points, 4 steps): 12 s on 4 vCPUs (Intel Xeon)"}, {"method": "r²SCAN+rVV10", "program": "our DFT code", "values": {"formation energy": -3.445, "cohesive energy": 6.79}, "vCPU_hours": 0.066, "longest_run": "Our DFT code, r²SCAN+rVV10 relaxation (5 atoms, 128 k-points, 4 steps): 10 s on 4 vCPUs (Intel Xeon)", "notes_on_the_results": {"notes": ["Its formation energy is from fcc Ca (space group Fm-3m), ω-Zr (space group P6/mmm, lower in r²SCAN+rVV10 than its usual form) and O₂ molecules."]}}, {"method": "SCAN", "program": "VASP 6.6.1", "values": {"formation energy": -3.427}}], "hybrid functionals": [{"method": "B3LYP", "program": "our DFT code", "values": {"formation energy": -3.441}, "vCPU_hours": 0.13, "longest_run": "Our DFT code, r²SCAN relaxation (5 atoms, 128 k-points, 4 steps): 10 s on 4 vCPUs (Intel Xeon)"}, {"method": "HSE06", "program": "our DFT code", "values": {"formation energy": -3.24}, "vCPU_hours": 0.22, "longest_run": "Our DFT code, HSE06 relaxation (5 atoms, 54 k-points, 4 steps): 20 s on 16 vCPUs (Intel Xeon)"}, {"method": "HSE06", "program": "VASP 6.6.1", "values": {"formation energy": -3.248}}, {"method": "HSE06+D3", "program": "our DFT code", "values": {"formation energy": -3.309}, "vCPU_hours": 0.16, "longest_run": "Our DFT code, HSE06 single point with band energies (5 atoms, 5×5×5 k-mesh, bands at 1 k-point): 11 s on 16 vCPUs (AMD EPYC)"}, {"method": "HSEsol", "program": "our DFT code", "values": {"formation energy": -3.316}, "vCPU_hours": 0.15, "longest_run": "Our DFT code, HSEsol relaxation (5 atoms, 54 k-points, 4 steps): 12 s on 16 vCPUs (Intel Xeon)"}, {"method": "PBE0", "program": "our DFT code", "values": {"formation energy": -3.261}, "vCPU_hours": 0.13, "longest_run": "Our DFT code, r²SCAN relaxation (5 atoms, 128 k-points, 4 steps): 10 s on 4 vCPUs (Intel Xeon)"}, {"method": "r²SCAN0", "program": "our DFT code", "values": {"formation energy": -3.451}, "vCPU_hours": 0.21, "longest_run": "Our DFT code, r²SCAN0 single point with band energies (5 atoms, 5×5×5 k-mesh, bands at 1 k-point): 23 s on 16 vCPUs (Intel Xeon)"}, {"method": "r²SCANh", "program": "our DFT code", "values": {"formation energy": -3.419}, "vCPU_hours": 0.14, "longest_run": "Our DFT code, r²SCAN relaxation (5 atoms, 128 k-points, 4 steps): 10 s on 4 vCPUs (Intel Xeon)"}], "the RPA": [{"method": "RPA", "program": "VASP 6.6.1", "structure_from": "r²SCAN", "qualified_as": {"formation energy": "from hcp Zr"}, "uncertainty_of_the_calculation": {"formation energy": 0.03, "cohesive energy": 0.07}, "notes": ["The RPA's orbitals, r²SCAN's and not PBEsol's, were chosen here partly because they matched measured energies and volumes slightly better, in tests that may have included this crystal."], "values": {"formation energy": -3.38, "cohesive energy": 6.35}}], "quantum Monte Carlo and coupled clusters": [{"method": "AFQMC", "program": "Our DFT code; VASP 6.6.1", "structure_from": "r²SCAN", "uncertainty_of_the_calculation": {"cohesive energy": 0.08}, "notes": ["Our DFT code calculated the energy by auxiliary-field quantum Monte Carlo (AFQMC) for the structure that r²SCAN relaxed, in a supercell of 10 atoms at one k-point, with a basis made from PBEsol's orbitals. VASP carried it to the infinite crystal by the random-phase approximation (RPA) on Hartree–Fock orbitals."], "values": {"cohesive energy": 6.68}}, {"method": "diffusion Monte Carlo", "program": "QMCPACK 4.4.0; Quantum ESPRESSO 7.5", "structure_from": "r²SCAN", "uncertainty_of_the_calculation": {"cohesive energy": 0.09}, "values": {"cohesive energy": 6.67}}]}, "without_a_value": [{"methods": ["AM05 in VASP"], "why": "It gave no result. The electrons did not reach self-consistency."}, {"methods": ["r²SCAN-L in VASP"], "why": "Our set-up doesn't run it."}, {"methods": ["OFR2 in VASP"], "why": "Our set-up doesn't run it."}], "notes_on_the_results": {"notes": ["At room temperature the crystal is orthorhombic, so a measurement may be of that form and not of this one."]}}